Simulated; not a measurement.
{"material": "amorphous Ti₀.₆La₀.₄O₁.₁N₀.₄₇ on GaN", "family": "amorphous insulators on GaN and silicon carbide", "design": {"channel": "GaN", "host": "Ti", "guest": "La", "share": 0.4, "nitrogen": 0.3}, "what": "one periodic stack of amorphous Ti₀.₆La₀.₄O₁.₁N₀.₄₇ and GaN(0001), with two interfaces", "formula": "Ga120La17Ti26H18N143O52", "method": "Quenched from the melt with the learned potential PET-MAD, and partly relaxed in r²SCAN with the channel's inner planes held. The barriers use this stack's line-up, HSE06 edges for the channel, and dielectric-dependent PBE0 edges for the vibrating glass. The channel is two mirrored halves, whose backs are capped with hydrogen and face each other across a gap.", "check_against_measurements": {"summary": "Barriers for holes were compared with 18 photoemission values from three groups, mostly of simple oxides on GaN. A change of insulator within one group's values was 0.63 eV off, against 1.03 eV for predicting no change, but among the metal oxides alone it was hardly better than predicting no change. Barriers for electrons failed the same check (1.6 eV off, no better than no change), and oxynitrides, the interface's own dipole and the other properties are unchecked.", "properties": {"barrier for holes": {"bar": "missed, with an error in a change of 0.63 eV, where 0.5 was allowed and predicting no change gives 1.03", "least_change_taken_as_resolved": "0.65 eV"}}, "failed": {"barrier for electrons": "an error in a change of 1.63 eV, against a bar of 0.50 and 1.60 for predicting no change"}}, "known_limit": "Against 12 measured cases on GaN and SiC, ten of this method's conduction edges were within about 0.8 eV, as often high as low. MgO's was about 3 eV too low, and that of an oxide of Al and Ti 1.5 eV too high. So a change in the barrier for electrons between insulators was no better than predicting none.", "caveats": ["By our own rule, a cell is partly crystallised if its cations' strongest Bragg peak is over half a perfect crystal's. Glassy ones have 0.15 to 0.4 of it, and some lie between.", "The hybrid's gaps of these glasses can miss those of real films by about 2 eV either way. Silica's is 9.9 eV against a measured 8.9 (Afanas'ev and Stesmans, 2000), and MgO's barriers on GaN are 2.3 eV for holes and 0.1 for electrons, against a measured 1.2 and 2.8 (Supardan and colleagues, 2019)."], "against_photoemission": "This very pair wasn't compared. In the check's TiO₂ on GaN, the insulator's conduction edge over the channel's valence edge is 0.53 eV above one group's measured value, and the barrier for holes is 0.34 eV above one group's measured value. Nitrogen moves the valence edge, and this design may miss by another amount.", "quench_ps": 13.8, "partly_crystallised": false, "strongest_bragg_peak_of_the_cations": 0.241, "barriers_ev": {"electrons": 0.019, "holes": 0.551}, "r2scan_gap_at_one_k_point_ev": 1.589, "largest_force_left_ev_angstrom": 0.059, "structure_from_learned_potential": {"lattice_angstrom": [[9.567, 5.524, 0.0], [-9.567, 5.524, 0.0], [0.0, 0.0, 46.832]], "sites_fractional": [["Ga", 0.0033, 0.5129, 0.5983], ["Ga", 0.1698, 0.8378, 0.5989], ["Ga", 0.9978, 0.0021, 0.5994], ["Ga", 0.1701, 0.338, 0.6008], ["Ga", 0.3371, 0.6668, 0.5978], ["Ga", 0.3365, 0.1693, 0.6014], ["Ga", 0.5026, 0.5002, 0.5981], ["Ga", 0.6679, 0.8346, 0.5976], ["Ga", 0.5003, 0.0016, 0.5986], ["Ga", 0.6685, 0.3354, 0.5992], ["Ga", 0.8364, 0.6709, 0.5985], ["Ga", 0.8292, 0.1621, 0.596], ["N", 0.1731, 0.6725, 0.585], ["N", 0.3345, 0.0033, 0.5856], ["N", 0.1677, 0.1699, 0.5871], ["N", 0.3348, 0.5007, 0.5851], ["N", 0.501, 0.8342, 0.5848], ["N", 0.4999, 0.3325, 0.5852], ["N", 0.6686, 0.6684, 0.5848], ["N", 0.8339, 0.9995, 0.5835], ["N", 0.6648, 0.1681, 0.5845], ["N", 0.8344, 0.5038, 0.5846], ["N", 0.0037, 0.8371, 0.5855], ["N", 0.0004, 0.3379, 0.5875], ["Ga", 0.1677, 0.6678, 0.5433], ["Ga", 0.3334, 0.0009, 0.5439], ["Ga", 0.1674, 0.1672, 0.5447], ["Ga", 0.3335, 0.4998, 0.5435], ["Ga", 0.5002, 0.8336, 0.5433], ["Ga", 0.4996, 0.3325, 0.5439], ["Ga", 0.667, 0.6667, 0.5433], ["Ga", 0.8337, 0.9994, 0.5427], ["Ga", 0.6657, 0.167, 0.5432], ["Ga", 0.8329, 0.5002, 0.5434], ["Ga", 0.0006, 0.8339, 0.5437], ["Ga", 0.0009, 0.3344, 0.5442], ["N", 0.0, 0.5, 0.53], ["N", 0.1667, 0.8333, 0.53], ["N", 0.0, 0.0, 0.53], ["N", 0.1667, 0.3333, 0.53], ["N", 0.3333, 0.6667, 0.53], ["N", 0.3333, 0.1667, 0.53], ["N", 0.5, 0.5, 0.53], ["N", 0.6667, 0.8333, 0.53], ["N", 0.5, 0.0, 0.53], ["N", 0.6667, 0.3333, 0.53], ["N", 0.8333, 0.6667, 0.53], ["N", 0.8333, 0.1667, 0.53], ["Ga", 0.0, 0.5, 0.4882], ["Ga", 0.1667, 0.8333, 0.4882], ["Ga", 0.0, 0.0, 0.4882], ["Ga", 0.1667, 0.3333, 0.4882], ["Ga", 0.3333, 0.6667, 0.4882], ["Ga", 0.3333, 0.1667, 0.4882], ["Ga", 0.5, 0.5, 0.4882], ["Ga", 0.6667, 0.8333, 0.4882], ["Ga", 0.5, 0.0, 0.4882], ["Ga", 0.6667, 0.3333, 0.4882], ["Ga", 0.8333, 0.6667, 0.4882], ["Ga", 0.8333, 0.1667, 0.4882], ["N", 0.1667, 0.6667, 0.4745], ["N", 0.3333, 1.0, 0.4745], ["N", 0.1667, 0.1667, 0.4745], ["N", 0.3333, 0.5, 0.4745], ["N", 0.5, 0.8333, 0.4745], ["N", 0.5, 0.3333, 0.4745], ["N", 0.6667, 0.6667, 0.4745], ["N", 0.8333, 1.0, 0.4745], ["N", 0.6667, 0.1667, 0.4745], ["N", 0.8333, 0.5, 0.4745], ["N", 0.0, 0.8333, 0.4745], ["N", 1.0, 0.3333, 0.4745], ["Ga", 0.1667, 0.6667, 0.4327], ["Ga", 0.3333, 1.0, 0.4327], ["Ga", 0.1667, 0.1667, 0.4327], ["Ga", 0.3333, 0.5, 0.4327], ["Ga", 0.5, 0.8333, 0.4327], ["Ga", 0.5, 0.3333, 0.4327], ["Ga", 0.6667, 0.6667, 0.4327], ["Ga", 0.8333, 1.0, 0.4327], ["Ga", 0.6667, 0.1667, 0.4327], ["Ga", 0.8333, 0.5, 0.4327], ["Ga", 0.0, 0.8333, 0.4327], ["Ga", 1.0, 0.3333, 0.4327], ["N", 0.0, 0.5, 0.4191], ["N", 0.1667, 0.8333, 0.4191], ["N", 0.0, 0.0, 0.4191], ["N", 0.1667, 0.3333, 0.4191], ["N", 0.3333, 0.6667, 0.4191], ["N", 0.3333, 0.1667, 0.4191], ["N", 0.5, 0.5, 0.4191], ["N", 0.6667, 0.8333, 0.4191], ["N", 0.5, 0.0, 0.4191], ["N", 0.6667, 0.3333, 0.4191], ["N", 0.8333, 0.6667, 0.4191], ["N", 0.8333, 0.1667, 0.4191], ["Ga", 0.0, 0.5, 0.3773], ["Ga", 0.1667, 0.8333, 0.3773], ["Ga", 0.0, 0.0, 0.3773], ["Ga", 0.1667, 0.3333, 0.3773], ["Ga", 0.3333, 0.6667, 0.3773], ["Ga", 0.3333, 0.1667, 0.3773], ["Ga", 0.5, 0.5, 0.3773], ["Ga", 0.6667, 0.8333, 0.3773], ["Ga", 0.5, 0.0, 0.3773], ["Ga", 0.6667, 0.3333, 0.3773], ["Ga", 0.8333, 0.6667, 0.3773], ["Ga", 0.8333, 0.1667, 0.3773], ["N", 0.1667, 0.6667, 0.3636], ["N", 0.3333, 1.0, 0.3636], ["N", 0.1667, 0.1667, 0.3636], ["N", 0.3333, 0.5, 0.3636], ["N", 0.5, 0.8333, 0.3636], ["N", 0.5, 0.3333, 0.3636], ["N", 0.6667, 0.6667, 0.3636], ["N", 0.8333, 1.0, 0.3636], ["N", 0.6667, 0.1667, 0.3636], ["N", 0.8333, 0.5, 0.3636], ["N", 0.0, 0.8333, 0.3636], ["N", 1.0, 0.3333, 0.3636], ["H", 0.3333, 1.0, 0.3418], ["H", 0.1667, 0.1667, 0.3418], ["H", 0.3333, 0.5, 0.3418], ["H", 0.5, 0.8333, 0.3418], ["H", 0.6667, 0.6667, 0.3418], ["H", 0.6667, 0.1667, 0.3418], ["H", 0.8333, 0.5, 0.3418], ["H", 0.0, 0.8333, 0.3418], ["H", 1.0, 0.3333, 0.3418], ["Ga", 0.9839, 0.4809, 0.0017], ["Ga", 0.174, 0.8417, 0.9974], ["Ga", 0.9897, 0.9974, 0.9975], ["Ga", 0.1707, 0.331, 0.9976], ["Ga", 0.3272, 0.6628, 0.9977], ["Ga", 0.351, 0.1736, 0.9975], ["Ga", 0.5032, 0.5054, 0.9987], ["Ga", 0.6671, 0.8394, 0.0065], ["Ga", 0.5109, 0.0034, 0.0001], ["Ga", 0.6922, 0.3397, 0.0014], ["Ga", 0.837, 0.6637, 0.9963], ["Ga", 0.8288, 0.1847, 0.0045], ["N", 0.1588, 0.6615, 0.0114], ["N", 0.342, 0.0035, 0.0129], ["N", 0.1723, 0.1634, 0.0109], ["N", 0.3352, 0.4995, 0.013], ["N", 0.4941, 0.828, 0.0141], ["N", 0.5158, 0.343, 0.0115], ["N", 0.6717, 0.6724, 0.0121], ["N", 0.8311, 0.0105, 0.0144], ["N", 0.6602, 0.1666, 0.0178], ["N", 0.8383, 0.5105, 0.0169], ["N", 0.0007, 0.8354, 0.0119], ["N", 0.0108, 0.3319, 0.0161], ["Ga", 0.1651, 0.6663, 0.0541], ["Ga", 0.334, 0.0007, 0.0547], ["Ga", 0.1676, 0.1663, 0.0537], ["Ga", 0.333, 0.4998, 0.0547], ["Ga", 0.4973, 0.8324, 0.056], ["Ga", 0.5021, 0.3342, 0.0544], ["Ga", 0.6679, 0.6653, 0.0552], ["Ga", 0.8353, 0.0025, 0.0564], ["Ga", 0.665, 0.1663, 0.0578], ["Ga", 0.834, 0.5018, 0.0569], ["Ga", 0.0001, 0.8329, 0.0539], ["Ga", 0.0029, 0.3341, 0.0568], ["N", 0.0, 0.5, 0.0691], ["N", 0.1667, 0.8333, 0.0691], ["N", 0.0, 0.0, 0.0691], ["N", 0.1667, 0.3333, 0.0691], ["N", 0.3333, 0.6667, 0.0691], ["N", 0.3333, 0.1667, 0.0691], ["N", 0.5, 0.5, 0.0691], ["N", 0.6667, 0.8333, 0.0691], ["N", 0.5, 0.0, 0.0691], ["N", 0.6667, 0.3333, 0.0691], ["N", 0.8333, 0.6667, 0.0691], ["N", 0.8333, 0.1667, 0.0691], ["Ga", 0.0, 0.5, 0.1109], ["Ga", 0.1667, 0.8333, 0.1109], ["Ga", 0.0, 0.0, 0.1109], ["Ga", 0.1667, 0.3333, 0.1109], ["Ga", 0.3333, 0.6667, 0.1109], ["Ga", 0.3333, 0.1667, 0.1109], ["Ga", 0.5, 0.5, 0.1109], ["Ga", 0.6667, 0.8333, 0.1109], ["Ga", 0.5, 0.0, 0.1109], ["Ga", 0.6667, 0.3333, 0.1109], ["Ga", 0.8333, 0.6667, 0.1109], ["Ga", 0.8333, 0.1667, 0.1109], ["N", 0.1667, 0.6667, 0.1246], ["N", 0.3333, 1.0, 0.1246], ["N", 0.1667, 0.1667, 0.1246], ["N", 0.3333, 0.5, 0.1246], ["N", 0.5, 0.8333, 0.1246], ["N", 0.5, 0.3333, 0.1246], ["N", 0.6667, 0.6667, 0.1246], ["N", 0.8333, 1.0, 0.1246], ["N", 0.6667, 0.1667, 0.1246], ["N", 0.8333, 0.5, 0.1246], ["N", 0.0, 0.8333, 0.1246], ["N", 1.0, 0.3333, 0.1246], ["Ga", 0.1667, 0.6667, 0.1664], ["Ga", 0.3333, 1.0, 0.1664], ["Ga", 0.1667, 0.1667, 0.1664], ["Ga", 0.3333, 0.5, 0.1664], ["Ga", 0.5, 0.8333, 0.1664], ["Ga", 0.5, 0.3333, 0.1664], ["Ga", 0.6667, 0.6667, 0.1664], ["Ga", 0.8333, 1.0, 0.1664], ["Ga", 0.6667, 0.1667, 0.1664], ["Ga", 0.8333, 0.5, 0.1664], ["Ga", 0.0, 0.8333, 0.1664], ["Ga", 1.0, 0.3333, 0.1664], ["N", 0.0, 0.5, 0.18], ["N", 0.1667, 0.8333, 0.18], ["N", 0.0, 0.0, 0.18], ["N", 0.1667, 0.3333, 0.18], ["N", 0.3333, 0.6667, 0.18], ["N", 0.3333, 0.1667, 0.18], ["N", 0.5, 0.5, 0.18], ["N", 0.6667, 0.8333, 0.18], ["N", 0.5, 0.0, 0.18], ["N", 0.6667, 0.3333, 0.18], ["N", 0.8333, 0.6667, 0.18], ["N", 0.8333, 0.1667, 0.18], ["Ga", 0.0, 0.5, 0.2218], ["Ga", 0.1667, 0.8333, 0.2218], ["Ga", 0.0, 0.0, 0.2218], ["Ga", 0.1667, 0.3333, 0.2218], ["Ga", 0.3333, 0.6667, 0.2218], ["Ga", 0.3333, 0.1667, 0.2218], ["Ga", 0.5, 0.5, 0.2218], ["Ga", 0.6667, 0.8333, 0.2218], ["Ga", 0.5, 0.0, 0.2218], ["Ga", 0.6667, 0.3333, 0.2218], ["Ga", 0.8333, 0.6667, 0.2218], ["Ga", 0.8333, 0.1667, 0.2218], ["N", 0.1667, 0.6667, 0.2355], ["N", 0.3333, 1.0, 0.2355], ["N", 0.1667, 0.1667, 0.2355], ["N", 0.3333, 0.5, 0.2355], ["N", 0.5, 0.8333, 0.2355], ["N", 0.5, 0.3333, 0.2355], ["N", 0.6667, 0.6667, 0.2355], ["N", 0.8333, 1.0, 0.2355], ["N", 0.6667, 0.1667, 0.2355], ["N", 0.8333, 0.5, 0.2355], ["N", 0.0, 0.8333, 0.2355], ["N", 1.0, 0.3333, 0.2355], ["H", 0.3333, 1.0, 0.2573], ["H", 0.1667, 0.1667, 0.2573], ["H", 0.3333, 0.5, 0.2573], ["H", 0.5, 0.8333, 0.2573], ["H", 0.6667, 0.6667, 0.2573], ["H", 0.6667, 0.1667, 0.2573], ["H", 0.8333, 0.5, 0.2573], ["H", 0.0, 0.8333, 0.2573], ["H", 1.0, 0.3333, 0.2573], ["N", 0.9659, 0.9867, 0.6393], ["Ti", 0.5523, 0.7947, 0.7095], ["N", 0.596, 0.3051, 0.8843], ["O", 0.7763, 0.9001, 0.8856], ["O", 0.3254, 0.345, 0.6865], ["O", 0.4768, 0.039, 0.7389], ["O", 0.7752, 0.672, 0.7929], ["O", 0.4762, 0.5736, 0.7893], ["N", 0.9943, 0.2354, 0.7536], ["N", 0.4798, 0.6155, 0.6948], ["O", 0.3003, 0.0128, 0.6977], ["N", 0.3043, 0.4383, 0.7411], ["O", 0.6775, 0.0405, 0.8515], ["La", 0.6078, 0.3952, 0.9375], ["O", 0.9874, 0.1492, 0.8502], ["Ti", 0.3883, 0.468, 0.8261], ["O", 0.5247, 0.8681, 0.8046], ["O", 0.6741, 0.8455, 0.6374], ["Ti", 0.3342, 0.8105, 0.6555], ["O", 0.3471, 0.0995, 0.7776], ["O", 0.8815, 0.5303, 0.6853], ["Ti", 0.321, 0.5032, 0.9437], ["O", 0.379, 0.7451, 0.7395], ["O", 0.2508, 0.1078, 0.8887], ["Ti", 0.3119, 0.8497, 0.715], ["Ti", 0.6142, 0.5286, 0.7787], ["La", 0.1531, 0.1022, 0.6714], ["Ti", 0.7703, 0.4946, 0.7183], ["O", 0.0116, 0.551, 0.6374], ["N", 0.2526, 0.4913, 0.8456], ["O", 0.6129, 0.4427, 0.6911], ["La", 0.2006, 0.2906, 0.8794], ["La", 0.7695, 0.2933, 0.8504], ["O", 0.9022, 0.6202, 0.7402], ["La", 0.3013, 0.8617, 0.7899], ["O", 0.4492, 0.2591, 0.7306], ["O", 0.9198, 0.8065, 0.845], ["Ti", 0.4737, 0.9394, 0.8538], ["O", 0.0553, 0.7945, 0.7959], ["La", 0.9625, 0.8292, 0.7547], ["N", 0.8134, 0.6099, 0.9568], ["Ti", 0.9082, 0.677, 0.822], ["O", 0.7201, 0.3189, 0.7317], ["La", 0.7073, 0.8297, 0.839], ["O", 0.2009, 0.6952, 0.8985], ["O", 0.3425, 0.6627, 0.6395], ["Ti", 0.2886, 0.0803, 0.7356], ["Ti", 0.3423, 0.5909, 0.7637], ["N", 0.2034, 0.8621, 0.957], ["Ti", 0.1286, 0.269, 0.7287], ["O", 0.6608, 0.8929, 0.7452], ["Ti", 0.8684, 0.088, 0.88], ["Ti", 0.676, 0.5038, 0.6537], ["O", 0.1913, 0.7334, 0.6881], ["Ti", 0.3167, 0.6572, 0.8762], ["O", 0.0266, 0.6299, 0.841], ["O", 0.8414, 0.2283, 0.8946], ["N", 0.4348, 0.0876, 0.8335], ["O", 0.5864, 0.0118, 0.9641], ["La", 0.9333, 0.3432, 0.6605], ["O", 0.3096, 0.5095, 0.9035], ["O", 0.6476, 0.5615, 0.9006], ["N", 0.6757, 0.3535, 0.6393], ["Ti", 0.3654, 0.4971, 0.6587], ["La", 0.1624, 0.0468, 0.9384], ["N", 0.1348, 0.095, 0.7299], ["La", 0.0339, 0.2257, 0.801], ["O", 0.1989, 0.8715, 0.7443], ["N", 0.5079, 0.5038, 0.6388], ["O", 0.6811, 0.1419, 0.7757], ["O", 0.0168, 0.2446, 0.6961], ["La", 0.1387, 0.8449, 0.8706], ["N", 0.161, 0.3375, 0.9564], ["O", 0.0122, 0.1295, 0.9058], ["Ti", 0.5651, 0.2085, 0.7564], ["O", 0.7093, 0.1567, 0.6817], ["La", 0.5121, 0.1864, 0.6754], ["O", 0.9761, 0.3813, 0.8222], ["N", 0.8405, 0.6817, 0.6401], ["N", 0.3022, 0.7686, 0.8431], ["O", 0.4887, 0.5093, 0.9581], ["Ti", 0.6575, 0.9933, 0.6574], ["La", 0.796, 0.7803, 0.9277], ["Ti", 0.8335, 0.8451, 0.6585], ["O", 0.1768, 0.8273, 0.6396], ["O", 0.3911, 0.1951, 0.9581], ["La", 0.0467, 0.6486, 0.9399], ["O", 0.8029, 0.1338, 0.635], ["La", 0.9185, 0.1967, 0.9438], ["O", 0.7524, 0.5039, 0.8417], ["Ti", 0.1405, 0.5573, 0.8251], ["O", 0.411, 0.9932, 0.886], ["N", 0.4676, 0.8773, 0.6889], ["Ti", 0.6087, 0.4715, 0.8663], ["Ti", 0.4489, 0.4534, 0.715], ["O", 0.6315, 0.5444, 0.7403], ["O", 0.1869, 0.3678, 0.6405], ["N", 0.3196, 0.659, 0.957], ["Ti", 0.4099, 0.2232, 0.8089], ["O", 0.972, 0.8271, 0.684], ["N", 0.8362, 0.3349, 0.9734], ["Ti", 0.0009, 0.6974, 0.6629], ["O", 0.0122, 0.8098, 0.9111], ["O", 0.5553, 0.5951, 0.8443], ["La", 0.798, 0.1335, 0.7249], ["O", 0.8204, 0.9849, 0.798], ["Ti", 0.4251, 0.1692, 0.8702], ["La", 0.4174, 0.8852, 0.9333], ["O", 0.4883, 0.8023, 0.8817], ["N", 0.2122, 0.5904, 0.7885], ["O", 0.2816, 0.2952, 0.8038], ["N", 0.4145, 0.3288, 0.8494], ["O", 0.3369, 0.1567, 0.6408], ["N", 0.938, 0.9861, 0.9585], ["Ti", 0.6666, 0.9703, 0.7812], ["N", 0.574, 0.347, 0.7893], ["O", 0.7325, 0.9119, 0.6888], ["N", 0.4916, 0.9755, 0.6392]]}, "structure_after_r2scan": {"lattice_angstrom": [[9.567, 5.524, 0.0], [-9.567, 5.524, 0.0], [0.0, 0.0, 46.832]], "sites_fractional": [["Ga", 0.0011, 0.5098, 0.5985], ["Ga", 0.1679, 0.8352, 0.5993], ["Ga", 0.9962, 0.9994, 0.5995], ["Ga", 0.168, 0.336, 0.6009], ["Ga", 0.3354, 0.6648, 0.5981], ["Ga", 0.3346, 0.1663, 0.6014], ["Ga", 0.4999, 0.4976, 0.598], ["Ga", 0.6663, 0.832, 0.5974], ["Ga", 0.4982, 0.9984, 0.599], ["Ga", 0.6664, 0.3331, 0.5992], ["Ga", 0.8344, 0.6678, 0.5988], ["Ga", 0.8272, 0.1593, 0.5961], ["N", 0.1711, 0.67, 0.5852], ["N", 0.3326, 0.0004, 0.5857], ["N", 0.1664, 0.1682, 0.5871], ["N", 0.3327, 0.4987, 0.5851], ["N", 0.4994, 0.8318, 0.5847], ["N", 0.4978, 0.3301, 0.5851], ["N", 0.667, 0.6658, 0.5848], ["N", 0.8324, 0.9972, 0.5835], ["N", 0.663, 0.1655, 0.5847], ["N", 0.833, 0.5015, 0.5846], ["N", 0.002, 0.8344, 0.5856], ["N", 0.9984, 0.3354, 0.5875], ["Ga", 0.1675, 0.6677, 0.5436], ["Ga", 0.3332, 0.0005, 0.5441], ["Ga", 0.1672, 0.167, 0.5448], ["Ga", 0.3332, 0.4997, 0.5436], ["Ga", 0.5, 0.8334, 0.5434], ["Ga", 0.4993, 0.3322, 0.5439], ["Ga", 0.6669, 0.6665, 0.5434], ["Ga", 0.8335, 0.9992, 0.5427], ["Ga", 0.6654, 0.1667, 0.5434], ["Ga", 0.8328, 0.5001, 0.5435], ["Ga", 0.0004, 0.8335, 0.5439], ["Ga", 0.0005, 0.3342, 0.5443], ["N", 0.0, 0.5, 0.53], ["N", 0.1667, 0.8333, 0.53], ["N", 0.0, 0.0, 0.53], ["N", 0.1667, 0.3333, 0.53], ["N", 0.3333, 0.6667, 0.53], ["N", 0.3333, 0.1667, 0.53], ["N", 0.5, 0.5, 0.53], ["N", 0.6667, 0.8333, 0.53], ["N", 0.5, 0.0, 0.53], ["N", 0.6667, 0.3333, 0.53], ["N", 0.8333, 0.6667, 0.53], ["N", 0.8333, 0.1667, 0.53], ["Ga", 0.0, 0.5, 0.4882], ["Ga", 0.1667, 0.8333, 0.4882], ["Ga", 0.0, 0.0, 0.4882], ["Ga", 0.1667, 0.3333, 0.4882], ["Ga", 0.3333, 0.6667, 0.4882], ["Ga", 0.3333, 0.1667, 0.4882], ["Ga", 0.5, 0.5, 0.4882], ["Ga", 0.6667, 0.8333, 0.4882], ["Ga", 0.5, 0.0, 0.4882], ["Ga", 0.6667, 0.3333, 0.4882], ["Ga", 0.8333, 0.6667, 0.4882], ["Ga", 0.8333, 0.1667, 0.4882], ["N", 0.1667, 0.6667, 0.4745], ["N", 0.3333, 1.0, 0.4745], ["N", 0.1667, 0.1667, 0.4745], ["N", 0.3333, 0.5, 0.4745], ["N", 0.5, 0.8333, 0.4745], ["N", 0.5, 0.3333, 0.4745], ["N", 0.6667, 0.6667, 0.4745], ["N", 0.8333, 1.0, 0.4745], ["N", 0.6667, 0.1667, 0.4745], ["N", 0.8333, 0.5, 0.4745], ["N", 0.0, 0.8333, 0.4745], ["N", 1.0, 0.3333, 0.4745], ["Ga", 0.1667, 0.6667, 0.4327], ["Ga", 0.3333, 1.0, 0.4327], ["Ga", 0.1667, 0.1667, 0.4327], ["Ga", 0.3333, 0.5, 0.4327], ["Ga", 0.5, 0.8333, 0.4327], ["Ga", 0.5, 0.3333, 0.4327], ["Ga", 0.6667, 0.6667, 0.4327], ["Ga", 0.8333, 1.0, 0.4327], ["Ga", 0.6667, 0.1667, 0.4327], ["Ga", 0.8333, 0.5, 0.4327], ["Ga", 0.0, 0.8333, 0.4327], ["Ga", 1.0, 0.3333, 0.4327], ["N", 0.0, 0.5, 0.4191], ["N", 0.1667, 0.8333, 0.4191], ["N", 0.0, 0.0, 0.4191], ["N", 0.1667, 0.3333, 0.4191], ["N", 0.3333, 0.6667, 0.4191], ["N", 0.3333, 0.1667, 0.4191], ["N", 0.5, 0.5, 0.4191], ["N", 0.6667, 0.8333, 0.4191], ["N", 0.5, 0.0, 0.4191], ["N", 0.6667, 0.3333, 0.4191], ["N", 0.8333, 0.6667, 0.4191], ["N", 0.8333, 0.1667, 0.4191], ["Ga", 0.0, 0.5, 0.3773], ["Ga", 0.1667, 0.8333, 0.3773], ["Ga", 0.0, 0.0, 0.3773], ["Ga", 0.1667, 0.3333, 0.3773], ["Ga", 0.3333, 0.6667, 0.3773], ["Ga", 0.3333, 0.1667, 0.3773], ["Ga", 0.5, 0.5, 0.3773], ["Ga", 0.6667, 0.8333, 0.3773], ["Ga", 0.5, 0.0, 0.3773], ["Ga", 0.6667, 0.3333, 0.3773], ["Ga", 0.8333, 0.6667, 0.3773], ["Ga", 0.8333, 0.1667, 0.3773], ["N", 0.1667, 0.6667, 0.3636], ["N", 0.3333, 1.0, 0.3636], ["N", 0.1667, 0.1667, 0.3636], ["N", 0.3333, 0.5, 0.3636], ["N", 0.5, 0.8333, 0.3636], ["N", 0.5, 0.3333, 0.3636], ["N", 0.6667, 0.6667, 0.3636], ["N", 0.8333, 1.0, 0.3636], ["N", 0.6667, 0.1667, 0.3636], ["N", 0.8333, 0.5, 0.3636], ["N", 0.0, 0.8333, 0.3636], ["N", 1.0, 0.3333, 0.3636], ["H", 0.3333, 1.0, 0.3418], ["H", 0.1667, 0.1667, 0.3418], ["H", 0.3333, 0.5, 0.3418], ["H", 0.5, 0.8333, 0.3418], ["H", 0.6667, 0.6667, 0.3418], ["H", 0.6667, 0.1667, 0.3418], ["H", 0.8333, 0.5, 0.3418], ["H", 0.0, 0.8333, 0.3418], ["H", 1.0, 0.3333, 0.3418], ["Ga", 0.9824, 0.4792, 0.0019], ["Ga", 0.1702, 0.8379, 0.9977], ["Ga", 0.9865, 0.9947, 0.9977], ["Ga", 0.1674, 0.3286, 0.9979], ["Ga", 0.3257, 0.6607, 0.9981], ["Ga", 0.3476, 0.171, 0.9975], ["Ga", 0.5005, 0.503, 0.9989], ["Ga", 0.6661, 0.839, 0.0059], ["Ga", 0.5085, 0.002, 0.0002], ["Ga", 0.6907, 0.3381, 0.0015], ["Ga", 0.8334, 0.6614, 0.9965], ["Ga", 0.8283, 0.1836, 0.0049], ["N", 0.1574, 0.6597, 0.0117], ["N", 0.3395, 0.0015, 0.0128], ["N", 0.1702, 0.1615, 0.0111], ["N", 0.333, 0.4973, 0.0132], ["N", 0.4932, 0.8273, 0.014], ["N", 0.5137, 0.3406, 0.0114], ["N", 0.6687, 0.6707, 0.0122], ["N", 0.8295, 0.0097, 0.0145], ["N", 0.6585, 0.1646, 0.0177], ["N", 0.8367, 0.5087, 0.017], ["N", 0.9979, 0.833, 0.0122], ["N", 0.0091, 0.3309, 0.0164], ["Ga", 0.1648, 0.6659, 0.0542], ["Ga", 0.3338, 0.0005, 0.0546], ["Ga", 0.1673, 0.1659, 0.0537], ["Ga", 0.3326, 0.4994, 0.0547], ["Ga", 0.4973, 0.8324, 0.0559], ["Ga", 0.502, 0.3339, 0.0543], ["Ga", 0.6676, 0.6654, 0.0551], ["Ga", 0.8349, 0.0023, 0.0563], ["Ga", 0.6647, 0.1661, 0.0577], ["Ga", 0.8339, 0.5018, 0.0569], ["Ga", 0.9996, 0.8325, 0.0539], ["Ga", 0.0029, 0.3341, 0.0569], ["N", 0.0, 0.5, 0.0691], ["N", 0.1667, 0.8333, 0.0691], ["N", 0.0, 0.0, 0.0691], ["N", 0.1667, 0.3333, 0.0691], ["N", 0.3333, 0.6667, 0.0691], ["N", 0.3333, 0.1667, 0.0691], ["N", 0.5, 0.5, 0.0691], ["N", 0.6667, 0.8333, 0.0691], ["N", 0.5, 0.0, 0.0691], ["N", 0.6667, 0.3333, 0.0691], ["N", 0.8333, 0.6667, 0.0691], ["N", 0.8333, 0.1667, 0.0691], ["Ga", 0.0, 0.5, 0.1109], ["Ga", 0.1667, 0.8333, 0.1109], ["Ga", 0.0, 0.0, 0.1109], ["Ga", 0.1667, 0.3333, 0.1109], ["Ga", 0.3333, 0.6667, 0.1109], ["Ga", 0.3333, 0.1667, 0.1109], ["Ga", 0.5, 0.5, 0.1109], ["Ga", 0.6667, 0.8333, 0.1109], ["Ga", 0.5, 0.0, 0.1109], ["Ga", 0.6667, 0.3333, 0.1109], ["Ga", 0.8333, 0.6667, 0.1109], ["Ga", 0.8333, 0.1667, 0.1109], ["N", 0.1667, 0.6667, 0.1246], ["N", 0.3333, 1.0, 0.1246], ["N", 0.1667, 0.1667, 0.1246], ["N", 0.3333, 0.5, 0.1246], ["N", 0.5, 0.8333, 0.1246], ["N", 0.5, 0.3333, 0.1246], ["N", 0.6667, 0.6667, 0.1246], ["N", 0.8333, 1.0, 0.1246], ["N", 0.6667, 0.1667, 0.1246], ["N", 0.8333, 0.5, 0.1246], ["N", 0.0, 0.8333, 0.1246], ["N", 1.0, 0.3333, 0.1246], ["Ga", 0.1667, 0.6667, 0.1664], ["Ga", 0.3333, 1.0, 0.1664], ["Ga", 0.1667, 0.1667, 0.1664], ["Ga", 0.3333, 0.5, 0.1664], ["Ga", 0.5, 0.8333, 0.1664], ["Ga", 0.5, 0.3333, 0.1664], ["Ga", 0.6667, 0.6667, 0.1664], ["Ga", 0.8333, 1.0, 0.1664], ["Ga", 0.6667, 0.1667, 0.1664], ["Ga", 0.8333, 0.5, 0.1664], ["Ga", 0.0, 0.8333, 0.1664], ["Ga", 1.0, 0.3333, 0.1664], ["N", 0.0, 0.5, 0.18], ["N", 0.1667, 0.8333, 0.18], ["N", 0.0, 0.0, 0.18], ["N", 0.1667, 0.3333, 0.18], ["N", 0.3333, 0.6667, 0.18], ["N", 0.3333, 0.1667, 0.18], ["N", 0.5, 0.5, 0.18], ["N", 0.6667, 0.8333, 0.18], ["N", 0.5, 0.0, 0.18], ["N", 0.6667, 0.3333, 0.18], ["N", 0.8333, 0.6667, 0.18], ["N", 0.8333, 0.1667, 0.18], ["Ga", 0.0, 0.5, 0.2218], ["Ga", 0.1667, 0.8333, 0.2218], ["Ga", 0.0, 0.0, 0.2218], ["Ga", 0.1667, 0.3333, 0.2218], ["Ga", 0.3333, 0.6667, 0.2218], ["Ga", 0.3333, 0.1667, 0.2218], ["Ga", 0.5, 0.5, 0.2218], ["Ga", 0.6667, 0.8333, 0.2218], ["Ga", 0.5, 0.0, 0.2218], ["Ga", 0.6667, 0.3333, 0.2218], ["Ga", 0.8333, 0.6667, 0.2218], ["Ga", 0.8333, 0.1667, 0.2218], ["N", 0.1667, 0.6667, 0.2355], ["N", 0.3333, 1.0, 0.2355], ["N", 0.1667, 0.1667, 0.2355], ["N", 0.3333, 0.5, 0.2355], ["N", 0.5, 0.8333, 0.2355], ["N", 0.5, 0.3333, 0.2355], ["N", 0.6667, 0.6667, 0.2355], ["N", 0.8333, 1.0, 0.2355], ["N", 0.6667, 0.1667, 0.2355], ["N", 0.8333, 0.5, 0.2355], ["N", 0.0, 0.8333, 0.2355], ["N", 1.0, 0.3333, 0.2355], ["H", 0.3333, 1.0, 0.2573], ["H", 0.1667, 0.1667, 0.2573], ["H", 0.3333, 0.5, 0.2573], ["H", 0.5, 0.8333, 0.2573], ["H", 0.6667, 0.6667, 0.2573], ["H", 0.6667, 0.1667, 0.2573], ["H", 0.8333, 0.5, 0.2573], ["H", 0.0, 0.8333, 0.2573], ["H", 1.0, 0.3333, 0.2573], ["N", 0.9644, 0.9816, 0.6393], ["Ti", 0.5482, 0.7859, 0.7089], ["N", 0.5857, 0.2958, 0.8852], ["O", 0.7576, 0.8867, 0.8857], ["O", 0.3237, 0.3354, 0.6857], ["O", 0.4705, 0.0289, 0.7391], ["O", 0.7681, 0.6602, 0.7936], ["O", 0.4677, 0.5569, 0.7892], ["N", 0.9842, 0.2191, 0.754], ["N", 0.4744, 0.6046, 0.6948], ["O", 0.2953, 0.0044, 0.698], ["N", 0.2964, 0.427, 0.7406], ["O", 0.6662, 0.0282, 0.8524], ["La", 0.6004, 0.387, 0.938], ["O", 0.9711, 0.1318, 0.8502], ["Ti", 0.3769, 0.4572, 0.8266], ["O", 0.5203, 0.8487, 0.8031], ["O", 0.672, 0.8405, 0.6371], ["Ti", 0.33, 0.8046, 0.6559], ["O", 0.3397, 0.087, 0.778], ["O", 0.882, 0.5246, 0.6863], ["Ti", 0.3148, 0.4963, 0.9438], ["O", 0.3716, 0.7331, 0.7395], ["O", 0.2391, 0.1018, 0.8889], ["Ti", 0.3066, 0.8386, 0.7156], ["Ti", 0.6078, 0.5165, 0.7785], ["La", 0.1493, 0.0888, 0.6719], ["Ti", 0.7653, 0.4861, 0.7187], ["O", 0.0059, 0.5445, 0.6377], ["N", 0.2388, 0.477, 0.8461], ["O", 0.6111, 0.4354, 0.6911], ["La", 0.1821, 0.2776, 0.8799], ["La", 0.757, 0.2828, 0.8503], ["O", 0.8904, 0.6145, 0.7409], ["La", 0.297, 0.8526, 0.7908], ["O", 0.443, 0.2492, 0.7306], ["O", 0.9076, 0.7923, 0.8459], ["Ti", 0.4621, 0.9295, 0.856], ["O", 0.0526, 0.7893, 0.7977], ["La", 0.9625, 0.8285, 0.7563], ["N", 0.8062, 0.6038, 0.9572], ["Ti", 0.8992, 0.6651, 0.8226], ["O", 0.7156, 0.3108, 0.7327], ["La", 0.698, 0.8178, 0.8385], ["O", 0.1864, 0.68, 0.8985], ["O", 0.3382, 0.6581, 0.6394], ["Ti", 0.2844, 0.0698, 0.7358], ["Ti", 0.3368, 0.5796, 0.7639], ["N", 0.1921, 0.8527, 0.9573], ["Ti", 0.119, 0.2536, 0.7294], ["O", 0.6567, 0.8823, 0.7442], ["Ti", 0.8506, 0.0747, 0.8797], ["Ti", 0.6693, 0.4974, 0.6538], ["O", 0.1853, 0.7262, 0.6881], ["Ti", 0.3051, 0.646, 0.8768], ["O", 0.0175, 0.6169, 0.8415], ["O", 0.8363, 0.2248, 0.8941], ["N", 0.4263, 0.0786, 0.8343], ["O", 0.577, 0.0079, 0.9636], ["La", 0.9329, 0.3352, 0.6609], ["O", 0.2996, 0.4979, 0.9037], ["O", 0.6366, 0.553, 0.9014], ["N", 0.6714, 0.3492, 0.6392], ["Ti", 0.3611, 0.4889, 0.659], ["La", 0.1531, 0.0376, 0.9383], ["N", 0.1281, 0.0815, 0.7307], ["La", 0.0237, 0.2132, 0.8018], ["O", 0.1944, 0.8615, 0.7447], ["N", 0.5034, 0.4978, 0.6386], ["O", 0.6737, 0.1285, 0.776], ["O", 0.0125, 0.2343, 0.6965], ["La", 0.1291, 0.833, 0.8705], ["N", 0.1536, 0.3332, 0.9568], ["O", 0.9935, 0.1122, 0.9059], ["Ti", 0.5599, 0.1986, 0.7572], ["O", 0.7057, 0.1503, 0.6815], ["La", 0.5076, 0.1786, 0.6754], ["O", 0.965, 0.3696, 0.8222], ["N", 0.8337, 0.674, 0.6401], ["N", 0.2958, 0.7593, 0.8437], ["O", 0.4799, 0.5002, 0.9586], ["Ti", 0.6544, 0.9868, 0.6572], ["La", 0.7892, 0.774, 0.9272], ["Ti", 0.8323, 0.8396, 0.6583], ["O", 0.1722, 0.8213, 0.6398], ["O", 0.3838, 0.1898, 0.9581], ["La", 0.033, 0.639, 0.94], ["O", 0.8007, 0.1294, 0.635], ["La", 0.9108, 0.1932, 0.9434], ["O", 0.7415, 0.4932, 0.8426], ["Ti", 0.1293, 0.5427, 0.8253], ["O", 0.3943, 0.984, 0.8866], ["N", 0.4621, 0.8692, 0.6891], ["Ti", 0.5976, 0.4623, 0.8672], ["Ti", 0.4404, 0.4399, 0.7153], ["O", 0.6208, 0.5318, 0.74], ["O", 0.1816, 0.3651, 0.6407], ["N", 0.3199, 0.6549, 0.9575], ["Ti", 0.3994, 0.2104, 0.809], ["O", 0.965, 0.8199, 0.6837], ["N", 0.834, 0.3322, 0.9736], ["Ti", 0.9966, 0.687, 0.6632], ["O", 0.0028, 0.8015, 0.9111], ["O", 0.5406, 0.5854, 0.8453], ["La", 0.7894, 0.1246, 0.7248], ["O", 0.8145, 0.9693, 0.7972], ["Ti", 0.413, 0.1632, 0.8705], ["La", 0.4056, 0.8772, 0.9337], ["O", 0.4731, 0.7953, 0.8842], ["N", 0.206, 0.5746, 0.7889], ["O", 0.2698, 0.28, 0.8046], ["N", 0.4049, 0.3195, 0.8498], ["O", 0.3323, 0.1498, 0.6406], ["N", 0.9307, 0.9797, 0.959], ["Ti", 0.6611, 0.9564, 0.7803], ["N", 0.5651, 0.3344, 0.7892], ["O", 0.7263, 0.9039, 0.6884], ["N", 0.4882, 0.9703, 0.6394]]}, "definitions": "The barrier for holes is the channel's valence edge less the insulator's, and that for electrons is the insulator's conduction edge less the channel's. By our own rule, the glass's valence edge passes over one filled level for every 20 anions, which in oxides usually puts it 0.2 to 0.7 eV under the highest, and with nitrogen can put it further. Its conduction edge passes over up to as many empty levels that are spread over fewer than ten atoms.", "run_times": ["r²SCAN and HSE06 on the channel's crystal (4 atoms): 11 s on 16 vCPUs (Intel Xeon).", "melt, quench and vibrations of the glass with PET-MAD, 6 runs (103 atoms): 1,806 to 2,824 s each on 4 vCPUs (AMD EPYC).", "r²SCAN relaxation of the glass in the DFT code, 6 runs (103 atoms): 212 to 596 s each on 16 vCPUs (AMD EPYC, Intel Xeon).", "levels of the glass in the DFT code, once with HSE06 and twice with dielectric-dependent PBE0, 6 runs (103 atoms): 296 to 743 s each on 16 vCPUs (AMD EPYC, Intel Xeon).", "melt and quench of the insulator on the channel with PET-MAD, 10 runs (286 atoms): 671 to 1,709 s each on 16 vCPUs (AMD EPYC, Intel Xeon).", "r²SCAN relaxation of the stack in the DFT code, 10 runs (376 atoms): 395 to 1,137 s each on 16 vCPUs (AMD EPYC, Intel Xeon)."]}